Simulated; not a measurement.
{"series": "On YF₃(010), one Y atom takes one Me₂amd after another", "what_changes": "their number", "about": "These values are gathered from the members' own records, and the series may have further members that aren't given here. A pair of members is compared in the methods that have both. The methods disagree on it if two put it in opposite orders, each by more than any stated margin, and it's otherwise too close to tell if one is within that margin. Signs are counted likewise. A percentage is null where the mean size is within the margin. Agreement between methods doesn't show that they're right.", "quantities": [{"quantity": "the energy to take up the last ligand from its acid, in eV", "methods_and_checks": ["A model of a step in thermal atomic layer etching. Materials and reagents are varied systematically, so this pair needn't be a known or workable etch. Each value is the energy of its equation's right side less the left, so a large positive one is a very unfavourable step. What isn't in square brackets is a gas. Each gas is the one written molecule, though some would condense or form dimers, as those of Al and Ga do strongly. Plane-wave PAW DFT, with no zero-point terms. Learned potentials proposed the structures, r²SCAN+rVV10 converged them, and any other method is a single point on those. RPBE has no dispersion term, so can put a state that dispersion binds, as it does a large adsorbed molecule, far too high. This sort missed our check against the temperatures at which chlorosilanes and TiCl₄ begin to etch fluoride powders, which tests only an order. Over 17 cases, the energy of an atom's whole removal from one flat face in r²SCAN+rVV10 put 28 of 38 like pairs (74%) in the measured order, where the mark was 75% and chance gives 50%. Those cases rest on seven slabs, and no other ligand or sort of surface was tested. With two or more ligands on the atom, one search alone can miss a far lower form. "], "members": [{"member": "1", "note": "[surface] + H(Me₂amd) → [Y with 1 Me₂amd] + HF. Me₂amd is N,N'-dimethylacetamidinate.", "r²SCAN+rVV10": 0.67, "HSE06-D3(BJ)": 0.56, "rev-vdW-DF2": 0.73, "RPBE": 1.54, "ωB97M-V": 0.67}, {"member": "2", "note": "[Y with 1 Me₂amd] + H(Me₂amd) → [Y with 2 Me₂amd] + HF. Me₂amd is N,N'-dimethylacetamidinate. By a learned potential, the surface with 2 Me₂amd on its Y atom and 2 F fewer is metastable by about 0.3 eV.", "r²SCAN+rVV10": 0.81, "HSE06-D3(BJ)": 0.83, "rev-vdW-DF2": 0.91, "RPBE": 2.33, "ωB97M-V": 0.66}, {"member": "3", "note": "[Y with 2 Me₂amd] + H(Me₂amd) → [Y with 3 Me₂amd] + HF. With 3 Me₂amd, the Y atom has moved 2.6 Å from its site, and is already partly removed. Me₂amd is N,N'-dimethylacetamidinate. By a learned potential, the surface with 3 Me₂amd on its Y atom and 3 F fewer is metastable by about 1.6 eV.", "r²SCAN+rVV10": 2.53, "HSE06-D3(BJ)": 2.23, "rev-vdW-DF2": 2.24, "RPBE": 2.3, "ωB97M-V": 2.55}], "agreement": {"margin": 0.03, "all methods but RPBE": {"on_each_member's_sign": {"agree": 3, "disagree": 0}, "on_each_pair's_order": {"agree": 2, "disagree": 0, "too_close_to_tell": 1}}, "all methods": {"on_each_member's_sign": {"agree": 3, "disagree": 0}, "on_each_pair's_order": {"agree": 1, "disagree": 0, "too_close_to_tell": 2}}, "HSE06-D3(BJ) against r²SCAN+rVV10": {"on_each_member's_sign": {"agree": 3, "disagree": 0}, "on_each_pair's_order": {"agree": 3, "disagree": 0}, "mean_difference": -0.13, "mean_absolute_difference_as_percent_of_the_mean_size": 10.7, "mean_absolute_difference_in_changes_between_members_as_percent_of_their_mean_size": 17.2}, "rev-vdW-DF2 against r²SCAN+rVV10": {"on_each_member's_sign": {"agree": 3, "disagree": 0}, "on_each_pair's_order": {"agree": 3, "disagree": 0}, "mean_difference": -0.0433, "mean_absolute_difference_as_percent_of_the_mean_size": 11.2, "mean_absolute_difference_in_changes_between_members_as_percent_of_their_mean_size": 21.0}, "ωB97M-V against r²SCAN+rVV10": {"on_each_member's_sign": {"agree": 3, "disagree": 0}, "on_each_pair's_order": {"agree": 2, "disagree": 0, "too_close_to_tell": 1}, "mean_difference": -0.0433, "mean_absolute_difference_as_percent_of_the_mean_size": 4.2, "mean_absolute_difference_in_changes_between_members_as_percent_of_their_mean_size": 9.1}, "RPBE against r²SCAN+rVV10": {"on_each_member's_sign": {"agree": 3, "disagree": 0}, "on_each_pair's_order": {"agree": 2, "disagree": 0, "too_close_to_tell": 1}, "mean_difference": 0.72, "mean_absolute_difference_as_percent_of_the_mean_size": 65.3, "mean_absolute_difference_in_changes_between_members_as_percent_of_their_mean_size": 94.1}}}, {"quantity": "the energy for the atom to leave with its ligands, in eV", "methods_and_checks": ["A model of a step in thermal atomic layer etching. Materials and reagents are varied systematically, so this pair needn't be a known or workable etch. Each value is the energy of its equation's right side less the left, so a large positive one is a very unfavourable step. What isn't in square brackets is a gas. Each gas is the one written molecule, though some would condense or form dimers, as those of Al and Ga do strongly. Plane-wave PAW DFT, with no zero-point terms. Learned potentials proposed the structures, r²SCAN+rVV10 converged them, and any other method is a single point on those. RPBE has no dispersion term, so can put a state that dispersion binds, as it does a large adsorbed molecule, far too high. This sort missed our check against the temperatures at which chlorosilanes and TiCl₄ begin to etch fluoride powders, which tests only an order. Over 17 cases, the energy of an atom's whole removal from one flat face in r²SCAN+rVV10 put 28 of 38 like pairs (74%) in the measured order, where the mark was 75% and chance gives 50%. Those cases rest on seven slabs, and no other ligand or sort of surface was tested. With two or more ligands on the atom, one search alone can miss a far lower form. "], "members": [{"member": "1", "note": "[Y with 1 Me₂amd] → [vacancy] + YF₂(Me₂amd).", "r²SCAN+rVV10": 5.89, "HSE06-D3(BJ)": 5.34, "rev-vdW-DF2": 4.88, "RPBE": 2.13, "ωB97M-V": 5.97}, {"member": "2", "note": "[Y with 2 Me₂amd] → [vacancy] + YF(Me₂amd)₂. By a learned potential, the surface with 2 Me₂amd on its Y atom and 2 F fewer is metastable by about 0.3 eV.", "r²SCAN+rVV10": 5.51, "HSE06-D3(BJ)": 4.88, "rev-vdW-DF2": 4.44, "RPBE": 0.46, "ωB97M-V": 5.71}, {"member": "3", "note": "[Y with 3 Me₂amd] → [vacancy] + Y(Me₂amd)₃. With 3 Me₂amd, the Y atom has moved 2.6 Å from its site, and is already partly removed. By a learned potential, the surface with 3 Me₂amd on its Y atom and 3 F fewer is metastable by about 1.6 eV.", "r²SCAN+rVV10": 3.61, "HSE06-D3(BJ)": 3.23, "rev-vdW-DF2": 2.86, "RPBE": -0.95, "ωB97M-V": 3.74}], "agreement": {"margin": 0.03, "all methods but RPBE": {"on_each_member's_sign": {"agree": 3, "disagree": 0}, "on_each_pair's_order": {"agree": 3, "disagree": 0}}, "all methods": {"on_each_member's_sign": {"agree": 2, "disagree": 1}, "on_each_pair's_order": {"agree": 3, "disagree": 0}}, "HSE06-D3(BJ) against r²SCAN+rVV10": {"on_each_member's_sign": {"agree": 3, "disagree": 0}, "on_each_pair's_order": {"agree": 3, "disagree": 0}, "mean_difference": -0.52, "mean_absolute_difference_as_percent_of_the_mean_size": 10.4, "mean_absolute_difference_in_changes_between_members_as_percent_of_their_mean_size": 11.0}, "rev-vdW-DF2 against r²SCAN+rVV10": {"on_each_member's_sign": {"agree": 3, "disagree": 0}, "on_each_pair's_order": {"agree": 3, "disagree": 0}, "mean_difference": -0.943, "mean_absolute_difference_as_percent_of_the_mean_size": 18.9, "mean_absolute_difference_in_changes_between_members_as_percent_of_their_mean_size": 14.0}, "ωB97M-V against r²SCAN+rVV10": {"on_each_member's_sign": {"agree": 3, "disagree": 0}, "on_each_pair's_order": {"agree": 3, "disagree": 0}, "mean_difference": 0.137, "mean_absolute_difference_as_percent_of_the_mean_size": 2.7, "mean_absolute_difference_in_changes_between_members_as_percent_of_their_mean_size": 5.3}, "RPBE against r²SCAN+rVV10": {"on_each_member's_sign": {"agree": 2, "disagree": 1}, "on_each_pair's_order": {"agree": 3, "disagree": 0}, "mean_difference": -4.46, "mean_absolute_difference_as_percent_of_the_mean_size": 89.1, "mean_absolute_difference_in_changes_between_members_as_percent_of_their_mean_size": 56.6}}}, {"quantity": "the energy of the whole removal from this site, in eV", "methods_and_checks": ["A model of a step in thermal atomic layer etching. Materials and reagents are varied systematically, so this pair needn't be a known or workable etch. Each value is the energy of its equation's right side less the left, so a large positive one is a very unfavourable step. What isn't in square brackets is a gas. Each gas is the one written molecule, though some would condense or form dimers, as those of Al and Ga do strongly. Plane-wave PAW DFT, with no zero-point terms. Learned potentials proposed the structures, r²SCAN+rVV10 converged them, and any other method is a single point on those. RPBE has no dispersion term, so can put a state that dispersion binds, as it does a large adsorbed molecule, far too high. This sort missed our check against the temperatures at which chlorosilanes and TiCl₄ begin to etch fluoride powders, which tests only an order. Over 17 cases, the energy of an atom's whole removal from one flat face in r²SCAN+rVV10 put 28 of 38 like pairs (74%) in the measured order, where the mark was 75% and chance gives 50%. Those cases rest on seven slabs, and no other ligand or sort of surface was tested. With two or more ligands on the atom, one search alone can miss a far lower form. "], "members": [{"member": "1", "note": "[surface] + H(Me₂amd) → [vacancy] + YF₂(Me₂amd) + HF.", "r²SCAN+rVV10": 6.55, "HSE06-D3(BJ)": 5.89, "rev-vdW-DF2": 5.61, "RPBE": 3.68, "ωB97M-V": 6.64}, {"member": "2", "note": "[surface] + 2 H(Me₂amd) → [vacancy] + YF(Me₂amd)₂ + 2 HF.", "r²SCAN+rVV10": 6.99, "HSE06-D3(BJ)": 6.26, "rev-vdW-DF2": 6.07, "RPBE": 4.33, "ωB97M-V": 7.04}, {"member": "3", "note": "[surface] + 3 H(Me₂amd) → [vacancy] + Y(Me₂amd)₃ + 3 HF.", "r²SCAN+rVV10": 7.62, "HSE06-D3(BJ)": 6.84, "rev-vdW-DF2": 6.73, "RPBE": 5.22, "ωB97M-V": 7.62}], "agreement": {"margin": 0.03, "all methods but RPBE": {"on_each_member's_sign": {"agree": 3, "disagree": 0}, "on_each_pair's_order": {"agree": 3, "disagree": 0}}, "all methods": {"on_each_member's_sign": {"agree": 3, "disagree": 0}, "on_each_pair's_order": {"agree": 3, "disagree": 0}}, "HSE06-D3(BJ) against r²SCAN+rVV10": {"on_each_member's_sign": {"agree": 3, "disagree": 0}, "on_each_pair's_order": {"agree": 3, "disagree": 0}, "mean_difference": -0.723, "mean_absolute_difference_as_percent_of_the_mean_size": 10.3, "mean_absolute_difference_in_changes_between_members_as_percent_of_their_mean_size": 11.2}, "rev-vdW-DF2 against r²SCAN+rVV10": {"on_each_member's_sign": {"agree": 3, "disagree": 0}, "on_each_pair's_order": {"agree": 3, "disagree": 0}, "mean_difference": -0.917, "mean_absolute_difference_as_percent_of_the_mean_size": 13.0, "mean_absolute_difference_in_changes_between_members_as_percent_of_their_mean_size": 4.7}, "ωB97M-V against r²SCAN+rVV10": {"on_each_member's_sign": {"agree": 3, "disagree": 0}, "on_each_pair's_order": {"agree": 3, "disagree": 0}, "mean_difference": 0.0467, "mean_absolute_difference_as_percent_of_the_mean_size": 0.7, "mean_absolute_difference_in_changes_between_members_as_percent_of_their_mean_size": 8.4}, "RPBE against r²SCAN+rVV10": {"on_each_member's_sign": {"agree": 3, "disagree": 0}, "on_each_pair's_order": {"agree": 3, "disagree": 0}, "mean_difference": -2.64, "mean_absolute_difference_as_percent_of_the_mean_size": 37.5, "mean_absolute_difference_in_changes_between_members_as_percent_of_their_mean_size": 43.9}}}, {"quantity": "the energy of the whole removal from the bulk crystal, in eV", "methods_and_checks": ["A model of a step in thermal atomic layer etching. Materials and reagents are varied systematically, so this pair needn't be a known or workable etch. Each value is the energy of its equation's right side less the left, so a large positive one is a very unfavourable step. What isn't in square brackets is a gas. Each gas is the one written molecule, though some would condense or form dimers, as those of Al and Ga do strongly. Plane-wave PAW DFT, with no zero-point terms. Learned potentials proposed the structures, r²SCAN+rVV10 converged them, and any other method is a single point on those. RPBE has no dispersion term, so can put a state that dispersion binds, as it does a large adsorbed molecule, far too high. This sort missed our check against the temperatures at which chlorosilanes and TiCl₄ begin to etch fluoride powders, which tests only an order. Over 17 cases, the energy of an atom's whole removal from one flat face in r²SCAN+rVV10 put 28 of 38 like pairs (74%) in the measured order, where the mark was 75% and chance gives 50%. Those cases rest on seven slabs, and no other ligand or sort of surface was tested. With two or more ligands on the atom, one search alone can miss a far lower form. "], "members": [{"member": "1", "note": "[Y's share of the crystal] + H(Me₂amd) → YF₂(Me₂amd) + HF.", "r²SCAN+rVV10": 4.81, "HSE06-D3(BJ)": 4.42, "rev-vdW-DF2": 4.13, "RPBE": 2.78, "ωB97M-V": 4.8}, {"member": "2", "note": "[Y's share of the crystal] + 2 H(Me₂amd) → YF(Me₂amd)₂ + 2 HF.", "r²SCAN+rVV10": 5.24, "HSE06-D3(BJ)": 4.79, "rev-vdW-DF2": 4.59, "RPBE": 3.43, "ωB97M-V": 5.2}, {"member": "3", "note": "[Y's share of the crystal] + 3 H(Me₂amd) → Y(Me₂amd)₃ + 3 HF.", "r²SCAN+rVV10": 5.87, "HSE06-D3(BJ)": 5.37, "rev-vdW-DF2": 5.25, "RPBE": 4.33, "ωB97M-V": 5.78}], "agreement": {"margin": 0.03, "all methods but RPBE": {"on_each_member's_sign": {"agree": 3, "disagree": 0}, "on_each_pair's_order": {"agree": 3, "disagree": 0}}, "all methods": {"on_each_member's_sign": {"agree": 3, "disagree": 0}, "on_each_pair's_order": {"agree": 3, "disagree": 0}}, "HSE06-D3(BJ) against r²SCAN+rVV10": {"on_each_member's_sign": {"agree": 3, "disagree": 0}, "on_each_pair's_order": {"agree": 3, "disagree": 0}, "mean_difference": -0.447, "mean_absolute_difference_as_percent_of_the_mean_size": 8.4, "mean_absolute_difference_in_changes_between_members_as_percent_of_their_mean_size": 10.4}, "rev-vdW-DF2 against r²SCAN+rVV10": {"on_each_member's_sign": {"agree": 3, "disagree": 0}, "on_each_pair's_order": {"agree": 3, "disagree": 0}, "mean_difference": -0.65, "mean_absolute_difference_as_percent_of_the_mean_size": 12.2, "mean_absolute_difference_in_changes_between_members_as_percent_of_their_mean_size": 5.7}, "ωB97M-V against r²SCAN+rVV10": {"on_each_member's_sign": {"agree": 3, "disagree": 0}, "on_each_pair's_order": {"agree": 3, "disagree": 0}, "mean_difference": -0.0467, "mean_absolute_difference_as_percent_of_the_mean_size": 0.9, "mean_absolute_difference_in_changes_between_members_as_percent_of_their_mean_size": 7.5}, "RPBE against r²SCAN+rVV10": {"on_each_member's_sign": {"agree": 3, "disagree": 0}, "on_each_pair's_order": {"agree": 3, "disagree": 0}, "mean_difference": -1.79, "mean_absolute_difference_as_percent_of_the_mean_size": 33.8, "mean_absolute_difference_in_changes_between_members_as_percent_of_their_mean_size": 46.2}}}]}